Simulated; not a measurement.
{"material": "amorphous Si₆₉Sr₃₁ oxynitride with 30% N", "family": "silicate glasses and oxynitrides", "design": {"base": "Si", "second": "Sr", "second_percent": 31, "third": null, "third_percent": 0, "fourth": null, "fourth_percent": 0, "nitrogen": 30}, "nominal_atomic_percent": {"N": 17.85, "O": 41.65, "Si": 27.94, "Sr": 12.55}, "method": "One cell of this glass, which learned potentials quenched from the melt and DFT then relaxed. One cell's values scatter about the glass's. Springs kept the hot anions from pairing. So fast a quench leaves more disorder than a real glass has, and the composition may really crystallise or unmix. VASP then calculated the cells in r²SCAN+rVV10 at one k-point, without spin. A cell counts as relaxed if no force is over 0.15 eV/Å. A learned potential proposes how the ions follow a strain or a field, and directions in which it slides are pinned. That can leave one cell's modulus a fifth too high. The moduli are Voigt's averages, an upper bound. Neighbours are counted within 1.32 times the cation's usual distance to its three nearest anions, and their means are over the cations. The mean bond length averages each kind of bond's median. The formation energy is from the elements' crystals and molecules, whose runs had their own cutoff and k-meshes, with no correction. The electrons' responses are plain r²SCAN's. The spectrum is of independent electrons on a finer mesh, with the empty bands raised by HSE06's shift. Tauc's line is fitted where α is 30,000 to 200,000 per cm, and no gap is given where it ends well below the cells' lowest transitions. The index is at 633 nm, from ε∞ in a finite field, with that spectrum's dispersion.", "check_against_measurements": {"summary": "Against measurements on dense films and bulk glasses of oxides and oxynitrides, this method's mean error, and its root-mean-square error in a change, were: density 1% low and 5% (45 cases); Young's modulus 18% low and 21% (29 cases); index 1% high and 3% (34 cases); dielectric constant κ 3% low and 37% (76 cases); Tauc gap 13% low and 23% (31 cases, and 1 with no value). Over amorphous materials of all sorts, they were 1% high and 2% for 50 bond lengths, and 1% high and 13% for 53 coordination numbers. No formation energy or thermal conductivity was compared.", "properties": {"density": {"bar": "met", "least_change_taken_as_resolved": "12%"}, "Young's modulus": {"bar": "missed, with an error in a change of 21% (23% among films), against a bar of 11% and 64% for predicting no change", "least_change_taken_as_resolved": "26%"}, "refractive index": {"bar": "missed, with an error in a change of 4.1% among films, against a bar of 3.5% and 19% for predicting no change", "least_change_taken_as_resolved": "7%"}, "dielectric constant κ": {"bar": "missed, with an error in a change of 37% (45% among films), against a bar of 15% and 90% for predicting no change", "least_change_taken_as_resolved": "45%"}, "Tauc gap": {"bar": "missed, with an error in a change of 23%, against a bar of 9% and 39% for predicting no change", "least_change_taken_as_resolved": "26%"}, "mean bond length": {"bar": "missed, with an error in a change of 2.7% among films, against a bar of 2% and 22% for predicting no change", "least_change_taken_as_resolved": "4%"}, "mean coordination number": {"bar": "missed, with an error in a change of 13% (15% among films), against a bar of 10% and 69% for predicting no change", "least_change_taken_as_resolved": "17%"}}}, "atoms_in_the_cell": {"N": 18, "O": 43, "Si": 29, "Sr": 12}, "density_g_per_cm3": 3.251, "youngs_modulus_gpa": 67.258, "mean_coordination": 4.756, "mean_bond_length_angstrom": 2.071, "formation_energy_ev_per_atom": -2.5, "bulk_modulus_gpa": 58.659, "shear_modulus_gpa": 25.693, "failures": [], "structure_from_the_learned_potential": {"cubic_cell_side_angstrom": 11.327, "positions_angstrom": {"N": [[1.979, 4.82, 7.649], [10.629, 5.533, 8.516], [0.433, 9.252, 2.728], [8.82, 9.678, 2.546], [0.758, 8.609, 8.874], [2.927, 1.972, 8.715], [4.538, 2.126, 2.318], [10.814, 0.535, 2.777], [0.029, 8.64, 6.098], [1.895, 0.754, 3.38], [10.156, 10.468, 7.913], [0.267, 3.324, 3.836], [2.768, 4.321, 10.385], [6.628, 7.519, 2.922], [3.832, 6.52, 9.003], [6.546, 10.057, 4.164], [4.503, 9.029, 8.015], [8.131, 5.357, 7.188]], "O": [[6.896, 3.595, 0.529], [7.378, 5.583, 4.649], [4.335, 0.283, 7.387], [9.99, 7.498, 1.386], [4.519, 0.858, 4.657], [3.887, 6.373, 0.392], [4.326, 11.066, 9.936], [5.619, 4.782, 2.861], [6.661, 9.837, 9.61], [8.475, 0.557, 4.117], [6.314, 9.681, 1.405], [6.733, 3.354, 5.797], [8.119, 5.144, 2.31], [9.144, 3.631, 5.093], [3.79, 3.708, 4.402], [0.563, 3.141, 9.198], [1.433, 10.95, 0.942], [5.667, 1.849, 9.09], [11.207, 3.436, 6.761], [10.431, 6.106, 5.886], [10.646, 1.161, 0.17], [8.686, 5.506, 11.025], [1.778, 1.893, 11.161], [9.914, 7.658, 3.95], [6.238, 6.508, 10.282], [3.15, 4.441, 1.914], [0.612, 11.186, 9.75], [11.004, 1.439, 5.29], [9.977, 9.327, 10.438], [8.325, 1.78, 10.4], [4.548, 8.542, 10.643], [2.468, 7.657, 6.891], [1.268, 5.861, 0.744], [8.708, 9.666, 5.741], [4.798, 6.683, 6.439], [9.17, 7.807, 7.46], [8.413, 0.992, 1.594], [4.112, 10.69, 2.917], [4.212, 9.722, 5.463], [9.444, 3.343, 1.057], [0.998, 6.675, 4.195], [7.006, 0.336, 6.327], [2.134, 10.185, 7.042]], "Si": [[3.762, 10.162, 6.966], [8.216, 4.467, 0.802], [0.839, 10.812, 2.484], [10.694, 3.116, 5.254], [4.279, 3.739, 2.868], [10.982, 9.831, 9.3], [9.206, 0.017, 2.723], [2.816, 5.225, 8.966], [2.696, 5.213, 0.58], [9.625, 6.164, 7.339], [10.236, 8.562, 2.57], [0.354, 4.353, 8.046], [0.784, 0.607, 11.174], [1.268, 8.72, 7.312], [4.735, 6.907, 10.416], [7.863, 4.478, 5.814], [9.232, 1.857, 0.375], [2.05, 2.805, 9.854], [0.417, 1.628, 3.752], [7.098, 9.159, 2.717], [3.97, 7.452, 7.548], [9.886, 9.212, 6.84], [3.607, 0.998, 3.188], [11.119, 7.322, 5.003], [7.724, 10.868, 5.187], [5.093, 9.642, 9.541], [4.283, 1.046, 8.889], [4.965, 10.625, 4.352], [6.862, 5.883, 3.111]], "Sr": [[6.98, 7.622, 5.948], [10.94, 5.386, 2.502], [11.023, 6.972, 10.555], [7.308, 2.687, 3.42], [7.206, 4.376, 9.383], [4.031, 8.597, 1.72], [7.899, 0.267, 8.547], [2.668, 5.587, 5.309], [4.673, 2.573, 6.35], [6.054, 1.239, 0.274], [7.956, 8.221, 11.21], [0.71, 0.951, 7.478]]}}, "structure_relaxed_by_dft": {"cubic_cell_side_angstrom": 11.274, "positions_angstrom": {"N": [[1.862, 4.792, 7.658], [10.463, 5.46, 8.557], [0.395, 9.216, 2.818], [8.774, 9.661, 2.531], [0.747, 8.541, 8.829], [2.912, 1.944, 8.683], [4.537, 2.12, 2.302], [10.764, 0.571, 2.768], [0.029, 8.635, 6.052], [1.884, 0.756, 3.387], [10.139, 10.442, 7.883], [0.361, 3.35, 3.908], [2.746, 4.273, 10.358], [6.542, 7.536, 2.756], [3.799, 6.453, 8.95], [6.507, 10.013, 4.146], [4.491, 8.943, 7.96], [8.074, 5.379, 7.097]], "O": [[6.902, 3.535, 0.586], [7.295, 5.661, 4.601], [4.335, 0.253, 7.354], [9.933, 7.464, 1.402], [4.485, 0.849, 4.649], [3.905, 6.302, 0.384], [4.317, 10.967, 9.894], [5.555, 4.803, 2.825], [6.674, 9.781, 9.516], [8.392, 0.602, 4.063], [6.285, 9.789, 1.364], [6.723, 3.357, 5.664], [8.072, 5.143, 2.316], [9.118, 3.715, 4.978], [3.787, 3.647, 4.403], [0.528, 3.075, 9.22], [1.431, 10.837, 0.975], [5.66, 1.812, 9.058], [11.016, 3.371, 6.819], [10.481, 6.083, 5.922], [10.631, 1.146, 0.171], [8.663, 5.499, 10.994], [1.822, 1.845, 11.163], [9.814, 7.604, 3.964], [6.245, 6.386, 10.154], [3.081, 4.416, 1.947], [0.668, 11.107, 9.716], [10.895, 1.445, 5.268], [9.925, 9.311, 10.407], [8.371, 1.879, 10.284], [4.62, 8.443, 10.584], [2.441, 7.593, 6.833], [1.263, 5.85, 0.737], [8.667, 9.67, 5.711], [4.766, 6.581, 6.387], [9.126, 7.796, 7.418], [8.386, 1.008, 1.534], [4.076, 10.64, 2.886], [4.167, 9.639, 5.418], [9.454, 3.355, 1.079], [0.988, 6.658, 4.135], [6.958, 0.377, 6.304], [2.122, 10.137, 7.02]], "Si": [[3.747, 10.088, 6.928], [8.196, 4.458, 0.82], [0.827, 10.759, 2.521], [10.628, 3.133, 5.256], [4.249, 3.722, 2.86], [10.948, 9.782, 9.266], [9.16, 0.051, 2.692], [2.767, 5.171, 8.934], [2.684, 5.176, 0.587], [9.574, 6.147, 7.316], [10.16, 8.528, 2.591], [0.265, 4.297, 8.089], [0.819, 0.565, 11.149], [1.259, 8.673, 7.268], [4.749, 6.803, 10.338], [7.814, 4.519, 5.71], [9.237, 1.885, 0.349], [2.04, 2.755, 9.844], [0.426, 1.649, 3.757], [7.053, 9.178, 2.657], [3.938, 7.367, 7.488], [9.844, 9.202, 6.799], [3.59, 1.007, 3.174], [11.073, 7.311, 4.972], [7.669, 10.856, 5.151], [5.103, 9.561, 9.469], [4.267, 1.011, 8.855], [4.921, 10.564, 4.327], [6.791, 5.912, 3.055]], "Sr": [[6.924, 7.624, 5.976], [10.887, 5.35, 2.493], [10.974, 6.952, 10.53], [7.228, 2.701, 3.309], [7.334, 4.282, 9.301], [4.045, 8.556, 1.671], [7.911, 0.294, 8.502], [2.537, 5.452, 5.296], [4.728, 2.538, 6.353], [6.038, 1.153, 0.286], [7.914, 8.146, 11.14], [0.699, 0.959, 7.453]]}}, "run_times": ["melt and quench on the learned potential PET-MAD-S 1.6 (with VASP's single points, to correct its pressure), 6 runs (99 to 102 atoms): 4,866 to 6,027 s each on 4 vCPUs (AMD EPYC).", "r²SCAN+rVV10 relaxation in VASP, 6 runs (99 to 102 atoms): 265 to 3,467 s each on 16 vCPUs (AMD EPYC, Intel Xeon).", "r²SCAN response to a field in VASP, 4 runs (99 to 101 atoms): 611 to 2,295 s each on 16 vCPUs (AMD EPYC, Intel Xeon).", "r²SCAN+rVV10 force constants in VASP, 4 runs (99 to 101 atoms): 677 to 958 s each on 16 vCPUs (AMD EPYC).", "r²SCAN+rVV10 elastic constants in VASP, 6 runs (99 to 102 atoms): 642 to 1,678 s each on 16 vCPUs (AMD EPYC, Intel Xeon).", "HSE06 levels in VASP, 4 runs (99 to 101 atoms): 208 to 275 s each on 16 vCPUs (AMD EPYC).", "r²SCAN optical spectrum in VASP, 4 runs (99 to 101 atoms): 349 to 1,387 s each on 16 vCPUs (AMD EPYC, Intel Xeon)."]}